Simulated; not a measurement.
{"formula": "BaTa2O6", "space_group": "P4/mmm", "property": "band gap under pressure", "method": {"name": "r²SCAN, from cells of slightly less and more volume with the shape and atoms relaxed, at 0 K", "program": "dft", "known_error": "In our tests of r²SCAN on nine mostly stiff crystals without moments, the gap's dE/d ln V was on average 1.0 eV from the measured one and its dE/dP 7 meV per GPa, though a soft crystal's error per GPa can be many times that."}, "notes": ["The slopes leave out spin–orbit coupling, which can change them.", "The remaining notes are on the crystal's structure and ground state.", "The gap in r²SCAN is typically 20 to 30% too narrow, by our tests."], "values": {"gap_slope_with_pressure_meV_per_GPa": 13.8, "gap_slope_with_log_volume_eV": -2.93, "least_direct_gap_slope_with_log_volume_eV": -2.24, "hydrostatic_bulk_modulus_GPa": 213}, "structure": {"cell": {"a": 3.966, "c": 8.086}, "sites": [["Ba", "1a", 0, 0, 0], ["Ta", "2h", 0.5, 0.5, 0.265], ["O", "1c", 0.5, 0.5, 0], ["O", "1d", 0.5, 0.5, 0.5], ["O", "4i", 0, 0.5, 0.243]], "relaxed_in": "r²SCAN", "starting_structure": "a calculated one from the Open Quantum Materials Database"}, "ground_state": {"method": "r²SCAN", "program": "dft", "energy_above_hull_meV_per_atom": 56, "band_gap_eV": 2.69, "band_gap_with_spin_orbit_eV": 2.63, "magnetic_order": "none"}, "notes_on_the_results": {"notes": ["With 2% less and more volume (steps of 0.02 in ln V), and the shape and atoms relaxed, the pressure changes by +4.44 and −4.07 GPa, which is a bulk modulus of 213 GPa. Each 1% of volume changes a by 0.32% and c by 0.36%.", "The r²SCAN gap changes by +58 meV when squeezed and by −59 meV when stretched, so dE/d ln V is −2.93 eV and dE/dP is 13.8 meV per GPa.", "The least direct gap changes by +43 meV when squeezed and by −47 meV when stretched, so its dE/d ln V is −2.24 eV and its dE/dP is 10.5 meV per GPa.", "The remaining notes are on the crystal's structure and ground state.", "The crystal lies 56 meV per atom above another structure of this formula, one built by analogy with a form of BaNb₂O₆, in space group Pbam."]}, "run_times": {"this_property": ["r²SCAN relaxation in a fixed cell, 5 runs (9 atoms, 294 k-points): from 12 s (3 steps) to 15 s (4 steps) on 4 vCPUs (AMD EPYC), summing to 69 s.", "r²SCAN single point with band energies, 3 runs (9 atoms, 64 k-points): from 9 s (bands at 27 k-points) to 10 s (bands at 43 k-points) on 4 vCPUs (AMD EPYC), summing to 29 s.", "Together these used 6.5 vCPU-minutes."]}}